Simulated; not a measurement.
{"subject": "ZnO with Sn on 6.25% of the Zn sites (2.6×10²¹ cm⁻³)", "series": ["Dopants on 6.25% of the Zn sites of ZnO (2.6×10²¹ cm⁻³)", "Sn on Zn in ZnO"], "host": {"name": "ZnO", "space_group": "P6_3mc", "conventional_vectors_ang": {"a": [3.235, 0.0, 0.0], "b": [-1.618, 2.802, 0.0], "c": [0.0, 0.0, 5.212]}, "about": "Its lattice was relaxed beforehand in our DFT code, with r²SCAN.", "conduction_edge_at": "Γ", "valence_edge_at": "Γ"}, "cell": {"about": "One neutral dopant in a periodic cell with the undoped lattice, so the dopants form an ordered array, all of them substitutional, with no pairs, clusters or compensating defects. It doesn't show whether so much can be dissolved, or how much of it would be active in a real sample. In particular, one neutral dopant can't form a negative DX centre by taking another's electron.", "formula": "Zn15O16Sn", "nearest_dopants_apart_ang": 6.5, "vectors_ang": [[6.471, 0.0, 0.0], [3.235, 5.604, 0.0], [0.0, 0.0, 10.423]]}, "structure": {"method": "r²SCAN in VASP 6.6.1 (our patched build), on a k-mesh of 4×4×4, shifted off Γ, with our own optimiser. PBEsol first relaxed 6 starts with no symmetry in a cell of 72 atoms: the dopant on its site, with its neighbours moved out or in, with a bond broken in either of two ways, and shaken. r²SCAN then relaxed the lowest few there, each with the symmetry that it nearly had, and the best once more with no symmetry and a bond stretched. That search was repeated in a cell of 32 atoms, where free electrons cost more, and its best form, if new, was tried too. The lowest, and up to five others that might be lower at this concentration, were then relaxed in this cell. A form with less symmetry is taken only if it's lower by about 0.03 eV. In r²SCAN, a dopant whose valence differs from the replaced atom's began with a moment, and unless one is given lost it, or was lower without it. A hybrid's own relaxation, which wasn't run, might trap a carrier that this leaves free.", "known_error": "The search can miss a lower form for a dopant with two or more spare electrons. ", "site": "Zn site, beside 4 O", "point_group": "3m", "keeps_the_site's_symmetry": true, "dopant's_move_ang": 0.18, "bonds_ang": ["O 2.133", "O 2.133", "O 2.133", "O 2.428"], "the_replaced_atom's_bonds_ang": ["O 1.971", "O 1.971", "O 1.971", "O 1.978"], "atoms_near_the_dopant_ang": ["Sn 0.000 0.000 0.000", "O -1.661 -0.959 -0.933", "O 0.000 1.918 -0.933", "O 1.661 -0.959 -0.933", "O 0.000 0.000 2.428", "Zn -1.674 -0.966 2.528", "Zn 0.000 1.933 2.528", "Zn 1.674 -0.966 2.528"]}, "lattice_strain": {"method": "r²SCAN in VASP 6.6.1 (our patched build): the doped cell's stress, less the undoped cell's and corrected for the plane waves' cutoff and the forces left on its atoms, over the host's stiffness. This is the strain that would free the cell, to first order, averaged over the dopant's orientations. It includes the free carriers' own effect. The bands below are at the undoped lattice, and the gap's further change is the undoped host's under this strain, in r²SCAN.", "known_error": "Against measured lattices, for 17 dopants in Si, Ge, diamond, GaAs, GaSb and two oxides, the median error in the strain over the dopants' density was 0.25 Å³, or 9%, with every sign right, which passed our check. In those oxides, Nb's in SrTiO₃ was 1% too large, and Sn's in In₂O₃ 37% too small. It has no layered host.", "mean_linear_strain_percent": 0.913, "by_axis_percent": {"across c": 0.513, "along c": 1.712}, "linear_strain_over_the_dopants'_density_ang3": 3.45, "gap's_further_change_eV": -0.056}, "bands": {"method": "Each method is a self-consistent run in VASP 6.6.1 (our patched build) on the structure above, with a Gaussian smearing of 0.08 eV and no spin–orbit coupling. Our own script unfolds its orbitals by projecting them on the host's Bloch states. A doped cell's band edge is where most of the weight of the host's edge state has gone, so the dopant's own states may lie in the gap beyond it. Where the dopant splits degenerate states, an edge or valley is the mean of those that fold onto one k-point of the cell. Changes are from the same cell with no dopant, and an edge's own shift is against the mean potential at the cores of the host's atoms beyond the dopant's neighbours. A share on an atom is that of the weight within all the atoms' spheres. Carriers count as free where over half of their orbital (or 35%, if that gives a whole number of them) lies on the host's few states nearest the edge, or nearly all on its nearest dozen, and the edge itself holds some. Two filled orbitals that share one such state evenly count as one. The plane waves reach 430 eV, with the PAW files O_GW, Sn_d and Zn_GW. Levels are from the doped cell's valence edge, and their ranges are over the k-points that were run. The dopant's own are the states with over a quarter of their weight on it, within the energies that were looked at. For these levels, an edge that isn't well defined is taken as the undoped cell's, aligned by the potential at the cores, or, in a cell with no free carriers or partly filled band, as its lowest empty level, if that is higher.", "known_error": "Which of a dopant's carriers are bound, and its own levels, weren't checked against measurements, and one dopant in a cell can't be a mixture of charge states. Mo on 6.25% of In₂O₃'s In sites has no free electrons here in HSE06, though measured Mo-doped films have 2 to 5×10²⁰ cm⁻³. In our tests on F in ZnO and Al in Si, a cutoff of 620 eV with finer grids moved the meta-GGAs' change of gap, Fermi level and mass by at most 1%. For Al in 54 atoms of Si, a finer k-mesh moved HSE06's by 3%, 1% and under 1%. The array's shape matters. For 147 dopants in two shapes of cell, scaled to one concentration, r²SCAN's change of gap differed by a median of 0.012 eV (28% of it), and for one in ten by over 0.04 eV, or more than its own size.", "HSE06, a screened hybrid": {"k_mesh": "3×3×3, through Γ", "spin": "It was run without spin.", "outcome": "It gives no free carriers.", "undoped_gap_eV": 2.514, "conduction_edge": {"note": "It isn't well defined, since the dopant spreads its weight over levels that lie well apart.", "split_between": [{"shift_eV": -1.546, "weight_percent": 59}, {"shift_eV": 1.251, "weight_percent": 37}]}, "valence_edge": {"shift_eV": 0.052, "weight_kept_percent": 76, "on_the_dopant_percent": 0.1}, "gap_between_the_cell's_filled_and_empty_bands_at_the_k_points_run_eV": 1.51, "impurity_bands_in_the_gap": [{"range_at_its_few_k_points_eV": [0.92, 2.0], "on_the_dopant_percent": 29, "on_its_neighbours_percent": 51, "can_hold_electrons": 2}], "dopant's_own_levels": [{"shell": "s", "range_at_its_few_k_points_eV": [1.73, 2.0], "on_the_dopant_percent": 30}, {"shell": "p", "range_at_its_few_k_points_eV": [5.72, 5.89], "on_the_dopant_percent": 38}], "energies_looked_at_eV": [-1.1, 7.0], "notes": ["Its k-mesh is too coarse to give a wide band's mean level or filling, and may part one such band into several entries."]}, "r²SCAN, a meta-GGA": {"k_mesh": "6×6×6, shifted off Γ", "spin": "It was run without spin.", "outcome": "It gives no free carriers.", "undoped_gap_eV": 1.232, "conduction_edge": {"note": "It isn't well defined, since the dopant spreads its weight over levels that lie well apart.", "split_between": [{"shift_eV": -0.891, "weight_percent": 66}, {"shift_eV": 1.371, "weight_percent": 27}]}, "valence_edge": {"shift_eV": 0.067, "weight_kept_percent": 75, "on_the_dopant_percent": 0.0, "split_between": [{"shift_eV": -0.511, "weight_percent": 8}, {"shift_eV": 0.067, "weight_percent": 74}]}, "gap_between_the_cell's_filled_and_empty_bands_at_the_k_points_run_eV": 0.839, "impurity_bands_in_the_gap": [{"mean_eV": 1.16, "range_eV": [0.27, 1.42], "filled_percent": 100, "on_the_dopant_percent": 25, "on_its_neighbours_percent": 50, "can_hold_electrons": 2}], "dopant's_own_levels": [{"shell": "p", "lies": "in the conduction band", "mean_eV": 4.61, "range_eV": [4.42, 4.91], "filled_percent": 0, "on_the_dopant_percent": 34}], "energies_looked_at_eV": [-1.1, 5.8]}, "TASK, a meta-GGA made for band gaps": {"k_mesh": "6×6×6, shifted off Γ", "spin": "It was run without spin.", "outcome": "It gives no free carriers.", "undoped_gap_eV": 2.068, "conduction_edge": {"note": "It isn't well defined, since the dopant spreads its weight over levels that lie well apart.", "split_between": [{"shift_eV": -1.375, "weight_percent": 55}, {"shift_eV": 1.157, "weight_percent": 40}]}, "valence_edge": {"shift_eV": 0.082, "weight_kept_percent": 75, "on_the_dopant_percent": 0.0, "split_between": [{"shift_eV": -0.506, "weight_percent": 7}, {"shift_eV": 0.082, "weight_percent": 74}]}, "gap_between_the_cell's_filled_and_empty_bands_at_the_k_points_run_eV": 1.495, "impurity_bands_in_the_gap": [{"mean_eV": 1.3, "range_eV": [0.61, 1.53], "filled_percent": 100, "on_the_dopant_percent": 26, "on_its_neighbours_percent": 53, "can_hold_electrons": 2}], "dopant's_own_levels": [{"shell": "p", "lies": "in the conduction band", "mean_eV": 5.23, "range_eV": [4.94, 5.37], "filled_percent": 0, "on_the_dopant_percent": 38}], "energies_looked_at_eV": [-1.1, 6.5]}, "LAK, a meta-GGA made for gaps and bonding": {"k_mesh": "6×6×6, shifted off Γ", "spin": "It was run without spin.", "outcome": "It gives no free carriers.", "undoped_gap_eV": 1.464, "conduction_edge": {"note": "It isn't well defined, since the dopant spreads its weight over levels that lie well apart.", "split_between": [{"shift_eV": -0.983, "weight_percent": 65}, {"shift_eV": 1.332, "weight_percent": 30}]}, "valence_edge": {"shift_eV": 0.073, "weight_kept_percent": 74, "on_the_dopant_percent": 0.0, "split_between": [{"shift_eV": -0.504, "weight_percent": 8}, {"shift_eV": 0.073, "weight_percent": 74}]}, "gap_between_the_cell's_filled_and_empty_bands_at_the_k_points_run_eV": 0.979, "impurity_bands_in_the_gap": [{"mean_eV": 1.24, "range_eV": [0.41, 1.5], "filled_percent": 100, "on_the_dopant_percent": 26, "on_its_neighbours_percent": 50, "can_hold_electrons": 2}], "dopant's_own_levels": [{"shell": "p", "lies": "in the conduction band", "mean_eV": 4.86, "range_eV": [4.66, 5.15], "filled_percent": 0, "on_the_dopant_percent": 36}], "energies_looked_at_eV": [-1.1, 6.0]}, "agreement": "The methods agree on the number of free carriers."}, "repeat_in_a_second_code": {"method": "This case was drawn to be run in PBEsol in both VASP and Quantum ESPRESSO 7.5 (PseudoDojo's norm-conserving potentials, at 90 Ry), on the same structure and k-points. That tests the programs and potentials, and not the functional or our unfolding, since both take VASP's weights. Nor are these strains predictions, as the atoms aren't at rest in PBEsol.", "linear_strain_over_the_dopants'_density_ang3": {"VASP": 3.23, "Quantum ESPRESSO": 3.23, "difference_percent": 0}}, "run_times": ["PBEsol bands of the doped cell in Quantum ESPRESSO (32 atoms): 203 s on 32 vCPUs (Intel Xeon).", "PBEsol bands of the undoped cell in Quantum ESPRESSO (32 atoms): 283 s on 32 vCPUs (AMD EPYC)."]}